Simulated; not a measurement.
{"formula": "CaPdPb", "space_group": "P-62m", "property": "electron–phonon coupling and superconductivity", "method": {"name": "Harmonic phonons and their coupling to the electrons by linear response in r²SCAN, without spin–orbit coupling, and then the isotropic Eliashberg equations, with an assumed μ* of 0.13, the conventional value (arXiv:cond-mat/9604124), which we take at the phonons' root mean square energy", "program": "dft", "known_error": "In our tests on 39 superconductors it gave 0.3 to 5.5 times the measured transition temperature, and typically 1.3 times, on 20 its λ was typically 1.5 times the value inferred from experiment, and a few metals that hardly superconduct, or don't, got transitions of up to 12 K."}, "notes": ["The mesh of phonons stands for a supercell 12 Å wide. The electrons' smearing of 0.4 eV, with which the phonons were calculated, can hide a weak charge-density wave. For the sums over the Fermi surface, the phonons and their coupling were interpolated onto a much denser mesh.", "Spin–orbit coupling is left out, which may matter with Pb.", "Our own script gets the gap at 0 K, which is Δ and not 2Δ, from the isotropic transition by Mitrović's fit, the coherence length from that gap, and the penetration depth from λ and the plasma energy, as means over directions for a crystal without defects.", "The remaining notes are on the crystal's structure and ground state.", "A real form can lie above another if it is made at high pressure or temperature. DFT can also misrank two forms, as r²SCAN puts rutile above anatase, and hcp Co above bcc."], "caution": "Some of these results are doubtful; see the notes after them.", "values": {"electron_phonon_coupling_lambda": 0.47, "lambda_by_the_element_that_moves": {"Ca": 0.1, "Pd": 0.16, "Pb": 0.22}, "three_lowest_branches_share_of_lambda_percent": 30, "most_strongly_coupled_share_of_the_zone_that_gives_half_of_lambda_percent": 42, "superconducting_temperature_K": 0.46, "superconducting_temperature_at_other_mu_star_K": {"0.10": 0.85, "0.16": 0.22}, "superconducting_temperature_anisotropic_K": 0.54, "superconducting_temperature_by_mcmillans_formula_K": 0.56, "superconducting_temperature_by_allen_and_dynes_formula_K": 0.57, "superconducting_gap_meV": 0.07, "london_penetration_depth_nm": 64, "coherence_length_nm": 1000, "sommerfeld_coefficient_with_phonon_enhancement_mJ_per_K2_per_mol_of_formula_units": 5.0, "states_of_both_spins_at_fermi_level_per_eV_per_atom": 0.48, "plasma_energy_eV": 3.7, "root_mean_square_fermi_speed_1e6_m_per_s": 0.51, "coupling_weighted_logarithmic_mean_phonon_energy_meV": 8.7, "coupling_weighted_root_mean_square_phonon_energy_meV": 12, "lambda_times_mean_square_phonon_energy_meV2": 66, "phonon_energy_below_which_half_of_lambda_lies_meV": 8.8, "highest_phonon_energy_meV": 25}, "structure": {"cell": {"a": 7.925, "c": 3.842}, "sites": [["Ca", "3f", 0.3977, 0, 0], ["Pd", "1a", 0, 0, 0], ["Pd", "2d", "1/3", "2/3", 0.5], ["Pb", "3g", 0.7283, 0, 0.5]], "relaxed_in": "r²SCAN", "starting_structure": "a measured one from the Crystallography Open Database"}, "ground_state": {"method": "r²SCAN", "program": "dft", "energy_above_hull_meV_per_atom": 6, "magnetic_order": "none"}, "notes_on_the_results": {"notes": ["The anisotropic transition temperature is from equations that let the gap vary over the Fermi surface, and follow the density of states away from the Fermi level. At a quarter of that temperature, the middle 90% of the states at the Fermi level have gaps of 0.067 to 0.106 meV, a spread of 50% of their mean. With a transition under 1 K, that spread is unsure, and isn't among the values.", "With an eighth of the points on the mesh for the Fermi surface, λ comes out within 1%, and the transition within 0.1 K. The full mesh's density of states is within 3% of the converged one. The phonons' own mesh wasn't refined. At q = (0, 0, 0.5) and q = (0.5, 0, 0.5) in the reciprocal axes of the cell that is given, where a distortion would double the primitive cell, the phonons are merely interpolated, so an instability there could be missed.", "The remaining notes are on the crystal's structure and ground state.", "The crystal lies 6 meV per atom above another structure of this formula, one from the Materials Project in space group Pnma."]}, "run_times": {"this_property": ["r²SCAN single point, 2 runs (9 atoms): 12 s (54 k-points) and 37 s (637 k-points) on 4 vCPUs (Intel Xeon).", "r²SCAN relaxation (9 atoms, 250 k-points, 5 steps): 37 s on 4 vCPUs (Intel Xeon).", "r²SCAN relaxation (9 atoms, 637 k-points, 6 steps): 39 s on 16 vCPUs (Intel Xeon).", "r²SCAN DFPT electron–phonon coupling with its ground state, Boltzmann resistivity and Eliashberg equations (9 atoms, 324 k-points, 12-point q-mesh, 6,144-point fine k- and q-mesh): 22 min on 60 vCPUs (Intel Xeon).", "Together these used 22 vCPU-hours."]}}